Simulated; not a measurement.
{"formula": "LaRhGa2", "space_group": "P2_1/m", "property": "orbital make-up of the electronic states", "method": {"name": "r²SCAN, with Löwdin's projections of the states", "program": "our DFT code", "known_error": "In our tests on 61 crystals, our DFT code and VASP agreed within 0.05 eV on a centre and 1 point on a share nine times in ten, but another choice of orbitals often changes a share by 10 to 60% of itself, and typically moves a centre by 0.1 eV, or by 0.3 for an early metal's d and 0.7 for a metal's p."}, "notes": ["Our DFT code projects the states on free atoms' orbitals, made orthogonal by Löwdin's method, and our own script averages over energy, so counts and shares are approximate.", "A shell's centre is the mean energy of the middle 80% of its filled states, over all its element's atoms, and its marks are the means around their 10% and 90% points. Its count includes its share of the bonds, so a formally empty shell has one too.", "Energies are from the Fermi level, and states are counted down to −12 eV, or −17 for La 5d, Ga 4s and Ga 4p. A shell may have gaps between its marks, so its centre is a mean and needn't be a level. Weight in a distant band can pull a mark far out, and the centre too.", "Densities of states are of both spins, and are converged to about 5%, except beside narrow peaks and in dips. Those at the Fermi level are averaged over about 0.1 eV, so beside a steep edge they take in its tail.", "The rest of the states lies in shells that aren't named, such as most elements' outer s, or in no orbital, as between the atoms. Most metals' empty p shells aren't projected on, so their neighbours' counts and shares take in part of that weight.", "The d shell of La is wide enough to take in part of the neighbours' states, so its weight in the filled states and at the Fermi level can be too high.", "The f shell of La is empty in the free atom, so its count is mixed in from other states, and its weight in the filled states and at the Fermi level depends much on the projection."], "values": {"filled_shells": {"La 5d": {"electrons_per_atom": 2.1, "centre_eV": -2.86, "lower_mark_eV": -6.9, "upper_mark_eV": -0.5}, "La 4f": {"electrons_per_atom": 0.2, "centre_eV": -1.85, "lower_mark_eV": -4.3, "upper_mark_eV": -0.4}, "Rh 4d": {"electrons_per_atom": 8.3, "centre_eV": -2.77, "lower_mark_eV": -4.4, "upper_mark_eV": -1.4}, "Ga 4s": {"electrons_per_atom": 1.1, "centre_eV": -6.68, "lower_mark_eV": -8.6, "upper_mark_eV": -2.6}, "Ga 4p": {"electrons_per_atom": 2.0, "centre_eV": -2.88, "lower_mark_eV": -6.7, "upper_mark_eV": -0.6}}, "states_at_the_fermi_level_per_eV_per_atom": 0.51, "mean_states_per_eV_per_atom_in_ranges_from_the_fermi_level": {"−1.5 to 0 eV": 0.51, "−0.3 to 0 eV": 0.41, "0 to 0.3 eV": 0.63, "0 to 1.5 eV": 0.55}, "shares_at_the_fermi_level_percent": {"Ga 4p": 34, "La 5d": 32, "Rh 4d": 16, "Ga 4s": 6, "La 4f": 4, "the rest": 7}, "states_at_the_fermi_level_per_eV_per_atom_of_its_element": {"La 5d": 0.66, "La 4f": 0.073, "Rh 4d": 0.34, "Ga 4s": 0.064, "Ga 4p": 0.35}}, "structure": {"cell": {"a": 4.249, "b": 7.319, "c": 5.573, "beta": 112}, "sites": [["La", "2e", 0.0601, 0.25, 0.1237], ["Rh", "2e", 0.796, 0.25, 0.5845], ["Ga", "4f", 0.3426, 0.054, 0.6802]], "relaxed_in": "r²SCAN", "starting_structure": "a calculated one from the Alexandria database"}, "ground_state": {"method": "r²SCAN", "program": "our DFT code", "energy_above_hull_meV_per_atom": 55, "magnetic_order": "none"}, "notes_on_the_results": {"notes": ["Within 1.5 eV of the Fermi level the density of states, per eV and atom and averaged over about 0.1 eV, is highest (0.93) at the upper end of that range. Within 1.5 eV of the Fermi level it is lowest (0.29) at +0.70 eV.", "The remaining notes are on the crystal's structure and ground state.", "The crystal's structure is within 0.1 Å of space group Cmcm."]}, "run_times": {"this_property": ["Our DFT code, r²SCAN single point with density of states (8 atoms, 315 k-points, 1,989-point k-mesh for the density of states): 19 s on 16 vCPUs (AMD EPYC)."]}}